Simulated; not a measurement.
{"formula": "Sr3IrGe3", "space_group": "Cmcm", "property": "orbital make-up of the electronic states", "method": {"name": "r²SCAN, with Löwdin's projections of the states", "program": "our DFT code", "known_error": "In our tests on 61 crystals, our DFT code and VASP agreed within 0.05 eV on a centre and 1 point on a share nine times in ten, but another choice of orbitals often changes a share by 10 to 60% of itself, and typically moves a centre by 0.1 eV, or by 0.3 for an early metal's d and 0.7 for a metal's p."}, "notes": ["Our DFT code projects the states on free atoms' orbitals, made orthogonal by Löwdin's method, and our own script averages over energy, so counts and shares are approximate.", "A shell's centre is the mean energy of the middle 80% of its filled states, over all its element's atoms, and its marks are the means around their 10% and 90% points. Its count includes its share of the bonds, so a formally empty shell has one too.", "Energies are from the Fermi level, and states are counted down to −12 eV, or −17 for Ge 4s and Ge 4p. A shell may have gaps between its marks, so its centre is a mean and needn't be a level. Weight in a distant band can pull a mark far out, and the centre too.", "Densities of states are of both spins, and are converged to about 5%, except beside narrow peaks and in dips. Those at the Fermi level are averaged over about 0.1 eV, so beside a steep edge they take in its tail.", "The rest of the states lies in shells that aren't named, such as most elements' outer s, or in no orbital, as between the atoms. Most metals' empty p shells aren't projected on, so their neighbours' counts and shares take in part of that weight.", "The empty d shell of Sr is projected on for the shares, and not for the counts.", "The d shell of Sr is wide enough to take in part of the neighbours' states, so its weight at the Fermi level can be too high.", "These states are calculated without spin–orbit coupling, which would split Ir 5d."], "structure": {"cell": {"a": 4.356, "b": 11.321, "c": 14.09}, "sites": [["Sr", "4c", 0, 0.0125, 0.25], ["Sr", "8f", 0, 0.2712, 0.6014], ["Ir", "4a", 0, 0, 0], ["Ge", "4c", 0, 0.3088, 0.25], ["Ge", "8f", 0, 0.4411, 0.0859]], "relaxed_in": "r²SCAN", "starting_structure": "a calculated one from the Alexandria database"}, "values": {"filled_shells": {"Ir 5d": {"electrons_per_atom": 8.3, "centre_eV": -2.33, "lower_mark_eV": -4.0, "upper_mark_eV": -1.1}, "Ge 4s": {"electrons_per_atom": 1.6, "centre_eV": -8.34, "lower_mark_eV": -10.2, "upper_mark_eV": -4.6}, "Ge 4p": {"electrons_per_atom": 3.4, "centre_eV": -2.27, "lower_mark_eV": -5.4, "upper_mark_eV": -0.5}}, "states_at_the_fermi_level_per_eV_per_atom": 0.45, "mean_states_per_eV_per_atom_in_ranges_from_the_fermi_level": {"−1.5 to 0 eV": 0.6, "−0.3 to 0 eV": 0.48, "0 to 0.3 eV": 0.43, "0 to 1.5 eV": 0.47}, "shares_at_the_fermi_level_percent": {"Ge 4p": 40, "Sr 4d": 29, "Ir 5d": 22, "Ge 4s": 2, "the rest": 8}, "states_at_the_fermi_level_per_eV_per_atom_of_its_element": {"Sr 4d": 0.31, "Ir 5d": 0.7, "Ge 4s": 0.017, "Ge 4p": 0.42}}, "ground_state": {"method": "r²SCAN", "program": "our DFT code", "energy_above_hull_meV_per_atom": 90, "magnetic_order": "none"}, "notes_on_the_results": {"notes": ["Within 1.5 eV of the Fermi level the density of states, per eV and atom and averaged over about 0.1 eV, is highest (0.95) at −1.10 eV. Within 1.5 eV of the Fermi level it is lowest (0.31) at +0.30 eV."]}, "run_times": {"this_property": ["Our DFT code, r²SCAN single point with density of states, 2 runs (14 atoms, 243 k-points, 1,280-point k-mesh for the density of states): 67 to 76 s each on 16 vCPUs (Intel Xeon).", "Of these, the runs added for the analysis of the shells (methods run: r²SCAN) used 18 vCPU-minutes.", "Of these, the runs added for the analysis of the Fermi level (methods run: r²SCAN) used 20 vCPU-minutes.", "A calculation may also rest on runs that weren't added for it."]}}